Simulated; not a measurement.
{"film": "amorphous In–Ga–Zn oxide (In:Ga:Zn = 3:2:1)", "defect": "an oxygen vacancy", "method": "Plane-wave PAW DFT in VASP 6.6.1, with the potentials In_d, Ga_d_GW, Zn, O and H, at 450 eV, in a periodic amorphous cell of about 72 metal atoms, made self-consistent at the one k-point (¼, ¼, ¼). Each run begins with a rough one in PBEsol, which in a charged cell gives a BRMIX warning, as it starts from neutral atoms. Every run is a single point at a structure that r²SCAN relaxed in our DFT code, in a cell that a learned potential had quenched. A defect's structure is a minimum from a search about one site. It needn't be the lowest there, nor its charge the stable one. The cell has one defect for about 100 O, and a uniform background cancels any charge. Its O are matched to the perfect film's by the least movement, which also names any vacant site, and a distance from the defect is from the nearest of that site and its H. r²SCAN and LAK are meta-GGAs, and HSE06 is a screened hybrid. A quadrupole coupling, as NMR sees it, is C_Q = eQV_zz/h, where V_zz is the largest principal value in size of the electric field gradient at the nucleus, with the atoms at rest and no spin. η is that tensor's asymmetry, from 0 to 1, and near 1 the sign of C_Q means little. Q is 2.85783 for ²H, −25.58 for ¹⁷O, 772 for ¹¹⁵In, 107 for ⁷¹Ga and 122 for ⁶⁷Zn, in mb (Pyykkö, Mol. Phys. 116, 1328, 2018), the last good to 8%. The cores are frozen, so their polarisation is left out. The atoms described are any H, any hydroxyl's O, the nearest metal to any H on metal and, where electrons are trapped, the nearby metal or pair of metals whose spheres gain most s electrons in r²SCAN. Beside an H, those must also match the metals that hold the electrons in our DFT code. If that leaves no O or no metal, the most changed one is added, which is that within 4 Å whose 1s level the defect moves most, up or down. In, Ga and Zn count as bonded to O within 2.65, 2.35 and 2.5 Å, and to H within 2.45, 2.2 and 2.25, and H to O within 1.3.", "film's_making": "The film is modelled by 8 cubic, periodic and stoichiometric cells of 174 atoms, with no surface and no hydrogen of their own. A learned potential cooled each from a melt, at 10 K/ps from 1,900 to 700 K, at no pressure. r²SCAN relaxed the cells to zero pressure, though a cube keeps a shear stress of about 1 GPa, and aged them: it put a vacancy (neutral, and +2) or a proton at each O, or a hydride beside each metal atom, relaxed, undid that and relaxed again, and kept any form that was over 0.04 eV lower with no O–O or metal–metal bond. A wider search can still find lower ones. A sputtered or ALD film isn't made so, and its structure may differ.", "known_errors": "Against PySCF's r²SCAN with all electrons in 11 small molecules, the gradients at In, Ga and Zn were on average 10 to 12% too small with the usual potentials, and 2 to 4% with semicore ones, which free the next s and p shells. With either they were about 4% too small at O, and 3% too large at H. In four cells of amorphous InGaZnO₄, semicore potentials raised In's by 10%, Ga's by 9% and Zn's by 4%. No value here is corrected for that. In five defects' cells with the usual potentials, a cutoff of 600 eV or four k-points moved an element's in r²SCAN by under 1% on average. No larger cell was tried, and no second code has repeated a film.", "lab_check": "Against seven measured couplings of Zn, Ga and O in crystalline oxides and hydroxides, r²SCAN's median miss was 20%, which misses our bar of 15%, LAK's 20% and HSE06's 18%. r²SCAN's were 20 to 26% too small at three Ga, 43% at the one Zn, and up to 17% too large at three O. With semicore potentials, which we tried afterwards, its median miss was 18%. We found none at In or H, or in a film.", "series": "Quadrupole couplings: oxygen vacancies in amorphous In–Ga–Zn oxide (In:Ga:Zn = 3:2:1)", "cell": {"name": "cell 3, site 141", "atoms_with_no_defect": "In36 Ga24 Zn12 O102", "side_Å": 12.99, "film's_density_g/cm³": 6.15}, "charge": "+2", "metals_about_the_vacant_site_in_the_perfect_film": "In4", "atoms_within_4_Å_of_the_defect_or_described_below,_by_their_numbers_in_this_cell,_xyz_in_Å": "the vacant site: 0.00 0.00 0.00; In 33: 0.60 -2.03 -1.01; In 23: -1.19 0.56 -2.05; O 159: 0.84 -0.16 -2.38; In 6: -1.98 0.54 1.58; O 88: -2.52 0.59 -0.49; O 95: 2.37 -1.17 -0.23; In 2: 2.53 0.86 0.34; O 165: 1.37 2.23 -0.78; O 77: -1.42 -1.69 -1.76; O 90: -0.90 2.34 1.44; O 156: -0.17 -2.88 0.77; O 79: 1.66 1.36 2.13; O 119: -0.83 -0.25 3.08; Ga 56: 0.34 3.22 0.36; In 32: -0.02 -2.19 2.81; O 93: 1.94 -1.37 2.78; O 131: -0.57 2.41 -2.72; In 16: 1.47 1.95 -2.98", "about_this_form": ["This form is a minimum in r²SCAN, but not in HSE06. Relaxing it in HSE06 in our DFT code led to another structure, with a move of 1.0 Å and a formation energy about 0.3 eV lower. All values here, HSE06's included, are at r²SCAN's structure.", "A wider search in r²SCAN has since found a lower form at this site and charge."], "nuclei": [{"nucleus": "¹⁷O of atom 159", "is": "the most changed O within 4 Å", "neighbours_(and_how_many_O_each_metal_has)": "In at 2.18 Å (5 O), In at 2.26 Å (6 O), In at 2.28 Å (6 O), In at 2.32 Å (5 O)", "from_the_defect_Å": 2.53, "in_the_perfect_film": "In at 2.15 Å (6 O), In at 2.19 Å (6 O), In at 2.24 Å (6 O), In at 2.56 Å (6 O)", "moved_from_there_Å": 0.25, "in_the_perfect_film_in_r²SCAN": {"C_Q_MHz": 3.61, "η": 0.32}, "C_Q_MHz": {"r²SCAN": 4.61, "LAK": 4.39, "HSE06": 4.83}, "η": {"r²SCAN": 0.21, "LAK": 0.23, "HSE06": 0.2}}, {"nucleus": "¹¹⁵In of atom 23", "is": "the most changed metal within 4 Å", "neighbours": "O at 2.05, 2.06, 2.15, 2.18 and 2.28 Å; nearest metal Ga at 2.86 Å", "from_the_defect_Å": 2.43, "in_the_perfect_film": "O at 2.10, 2.12, 2.20, 2.21, 2.24 and 2.29 Å; nearest metal Ga at 2.92 Å", "moved_from_there_Å": 0.24, "in_the_perfect_film_in_r²SCAN": {"C_Q_MHz": -170, "η": 0.29}, "C_Q_MHz": {"r²SCAN": 264, "LAK": 260, "HSE06": 276}, "η": {"r²SCAN": 0.74, "LAK": 0.74, "HSE06": 0.75}}], "other_atoms_within_4_Å": {"columns": "the atom (and its neighbours), its distance from the defect in Å, C_Q in MHz in the perfect film in r²SCAN, the same here in r²SCAN, LAK and HSE06, and η here in r²SCAN", "rows": ["In 33 (5 O, was 6 O) 2.34 97 74 75 78 0.78", "In 6 (5 O) 2.59 148 177 175 189 0.69", "O 88 (In2Ga) 2.63 4.93 5.45 5.06 5.65 0.54", "O 95 (In3, was In3Ga) 2.65 1.83 3.28 3.05 3.48 0.21", "In 2 (5 O) 2.69 154 -278 -276 -295 0.97", "O 165 (In2Ga) 2.73 5.04 5.07 4.70 5.34 0.65", "O 77 (In3Ga) 2.82 2.48 2.06 1.97 2.17 0.49", "O 90 (InGa2) 2.89 -4.78 5.70 5.37 5.91 0.63", "O 156 (In3) 2.99 5.08 5.14 4.66 5.54 0.17", "O 79 (In2Ga) 3.02 6.06 5.20 4.85 5.39 0.49", "O 119 (In2Ga) 3.20 5.21 5.62 5.21 5.89 0.56", "Ga 56 (4 O) 3.26 -28.8 28.4 28.6 29.3 0.91", "In 32 (5 O) 3.56 -158 -196 -196 -207 0.47", "O 93 (In3Ga) 3.65 2.53 -2.80 -2.70 -2.80 0.83", "O 131 (In3) 3.67 5.72 5.51 5.15 5.76 0.22", "In 16 (6 O) 3.85 -249 -309 -306 -326 0.32"]}, "run_times": ["r²SCAN ground state, with core levels and field gradients, in VASP, 2 runs (173 to 174 atoms): 541 to 928 s each on 16 vCPUs (AMD EPYC, Intel Xeon).", "LAK ground state, with core levels and field gradients, in VASP (173 atoms): 467 s on 16 vCPUs (AMD EPYC).", "HSE06 ground state, with core levels and field gradients, in VASP (173 atoms): 4,751 s on 16 vCPUs (AMD EPYC)."]}